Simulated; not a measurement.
{"title": "On MgCl₂(10-14), one Mg atom takes 2 CH₃ in exchange for the surface's halide", "sort": "ligand exchange", "process": "A model of a step in thermal atomic layer etching. Materials and reagents are varied systematically, so this pair needn't be a known or workable etch.", "surface": "MgCl₂(10-14). The reacting atom is one of the top Mg atoms, chosen for its low coordination. It starts with 5 Cl as neighbours, of which no Cl is terminal.", "notation": "Each energy is that of its equation's right side less the left, so it's negative where energy is released. What isn't in square brackets is a gas.", "series": [{"series": "On chlorides, heavier halides and chlorinated surfaces, a metal atom takes 2 CH₃ in exchange for the surface's halide", "what_changes": "the surface", "here": "MgCl₂(10-14)"}, {"series": "On the (10-14) face of a dichloride of the CdCl₂ type, a metal atom takes 2 CH₃ in exchange for the surface's halide", "what_changes": "the compound", "here": "MgCl₂"}, {"series": "On MgCl₂(10-14), one Mg atom takes 2 of an anionic ligand in exchange for the surface's halide", "what_changes": "the ligand", "here": "CH₃"}, {"series": "On MgCl₂(10-14), one Mg atom takes one CH₃ after another", "what_changes": "their number", "here": 2}, {"series": "On chlorides, heavier halides and chlorinated surfaces, a metal atom takes as many CH₃ as its valence", "what_changes": "the surface", "here": "MgCl₂(10-14)"}], "method": {"slab": "The slab was cut from the crystal, at r²SCAN+rVV10's lattice, as a stoichiometric and nonpolar one whose ending the learned potential PET-MAD chose. Both its sides were relaxed in r²SCAN+rVV10 before its lowest atoms were held. For this record DFT relaxed all but the 18 held atoms of the slab's 72 (Mg₂₄Cl₄₈), in a periodic cell of 13.03 by 13.03 Å at 113° (1.56 nm²) that is 27.5 Å high.", "dft": "Plane-wave PAW DFT in our DFT code, with a cutoff of 570 eV (around which the plane waves fade out), the Γ point alone, Gaussian smearing of 0.02 eV and a dipole correction. Each gas is one molecule in a box, at the same cutoff. Structures were converged on r²SCAN+rVV10's own forces, to 0.03 eV/Å unless a doubt says otherwise, by our optimiser, in which a learned potential only chooses the next point. Each energy is then a single point with a search for lower electronic states, magnetic ones included. The values in HSE06-D3(BJ), rev-vdW-DF2, RPBE and ωB97M-V are such single points on r²SCAN+rVV10's structures, and not those methods' own minima or saddles. RPBE has no dispersion term, so can put a state that dispersion binds, as it does a large adsorbed molecule, far too high.", "search": "Each changed surface was searched with the potential PET-MAD-S 1.6, learned from r²SCAN without spin, with D3(BJ) added, in 144 to 480 relaxations from random starts, short hot dynamics, ligands placed anew and hops of anions. Only forms in which every ligand is whole and bonded to the reacting atom, and no other metal atom has moved by over 1.6 Å, were counted. Those counts include a deeper search, from new starts and with more moves of anions, for the surface with 2 CH₃ on its Mg atom and 2 Cl fewer and the surface without its Mg atom and 2 Cl. The vacancy was also searched without the limit on moves, which gained 0.1 eV at most. Molecules' shapes and spins were searched with the learned potential OrbMol-v2. DFT relaxed the lowest one or few of each, and its own lowest is given. A lower form may exist.", "crystal": "The bulk crystal is MgCl₂ in the space group R-3m, relaxed in r²SCAN+rVV10, with a 7×7×7 mesh of k-points."}, "known_errors": ["This sort missed our check against the temperatures at which chlorosilanes and TiCl₄ begin to etch fluoride powders, which tests only an order. Over 17 cases, the energy of an atom's whole removal from one flat face in r²SCAN+rVV10 put 28 of 38 like pairs (74%) in the measured order, where the mark was 75% and chance gives 50%. Those cases rest on seven slabs, and no other ligand or sort of surface was tested.", "A search with twice the effort and another seed led DFT to a form of one of the changed surfaces over 0.1 eV lower in 11 of 46 repeated cases (by up to 1.33 eV). Those repeats were made without any deeper search. On halides, slabs with 1.5 to 2.1 times the atoms changed 12 cases' energies by 0.076 eV on average (2.1% of their mean size), and by at most 0.22. VASP, on the same structures and where it found the same total moments, changed 26 cases' energies by 0.035 eV on average (1.3% of their mean size), and by at most 0.18. A finer k-mesh changed 24 cases' energies by 0.007 eV on average (0.2% of their mean size), and by at most 0.08.", "With two or more ligands on the atom, one search alone can miss a far lower form. ", "Molecules and crystals passed our check of the changes between like cases, against measured or tabulated enthalpies, which include the vibrations that these energies lack. r²SCAN+rVV10's mean errors, with their shares of the enthalpies' mean size, were 0.17 eV (5%) for 19 sublimations of halides, 0.10 eV (9%) for 13 gaseous dimers and adducts, 0.31 eV (33%) for 9 gas reactions that each exchange two to four F for Cl (half of it from InF₃ alone) and 0.33 eV (35%) for 4 reactions that form gaseous acetylacetonates. In the first two groups its values mostly lie above the enthalpies. On r²SCAN+rVV10's structures the four shares were 4, 8, 50 and 52% in HSE06-D3(BJ); 11, 10, 39 and 46% in rev-vdW-DF2; 43, 42, 41 and 53% in RPBE; 4, 5, 35 and 24% in ωB97M-V.", "Energies are electronic ones, extrapolated to no smearing, with no zero-point, thermal or entropy terms and no spin–orbit coupling. They hold for this slab and coverage, and the slab's size wasn't varied for this case.", "These are differences between minima. No barrier was calculated, nor any decomposition of the ligands, and each gas is the one written molecule, though some would condense or form larger ones."], "values": [{"quantity": "energy to take up the last ligand from its acid", "definition": "[the surface with 1 CH₃ on its Mg atom and 1 Cl fewer] + CH₄ → [the surface with 2 CH₃ on its Mg atom and 2 Cl fewer] + HCl", "eV": {"r²SCAN+rVV10": 2.9, "HSE06-D3(BJ)": 2.86, "rev-vdW-DF2": 2.8, "RPBE": 2.81, "ωB97M-V": 2.87}, "agreement": "The 4 methods with dispersion agree on the sign, and span 0.10 eV, or 3% of r²SCAN+rVV10's value. RPBE, without dispersion, has the same sign as r²SCAN+rVV10."}, {"quantity": "energy for the atom to leave with its ligands", "definition": "[the surface with 2 CH₃ on its Mg atom and 2 Cl fewer] → [the surface without its Mg atom and 2 Cl] + Mg(CH₃)₂", "eV": {"r²SCAN+rVV10": 2.34, "HSE06-D3(BJ)": 2.35, "rev-vdW-DF2": 1.95, "RPBE": 0.86, "ωB97M-V": 2.27}, "agreement": "The 4 methods with dispersion agree on the sign, and span 0.40 eV, or 17% of r²SCAN+rVV10's value. RPBE, without dispersion, has the same sign as r²SCAN+rVV10."}, {"quantity": "energy for the atom to leave as its plain halide", "definition": "[the starting surface] → [the surface without its Mg atom and 2 Cl] + MgCl₂", "eV": {"r²SCAN+rVV10": 3.39, "HSE06-D3(BJ)": 3.48, "rev-vdW-DF2": 3.07, "RPBE": 1.98, "ωB97M-V": 3.39}, "agreement": "The 4 methods with dispersion agree on the sign, and span 0.41 eV, or 12% of r²SCAN+rVV10's value. RPBE, without dispersion, has the same sign as r²SCAN+rVV10."}, {"quantity": "energy of the whole removal from this site", "definition": "[the starting surface] + 2 CH₄ → [the surface without its Mg atom and 2 Cl] + Mg(CH₃)₂ + 2 HCl", "eV": {"r²SCAN+rVV10": 8.07, "HSE06-D3(BJ)": 8.02, "rev-vdW-DF2": 7.46, "RPBE": 6.37, "ωB97M-V": 7.93}, "agreement": "The 4 methods with dispersion agree on the sign, and span 0.61 eV, or 8% of r²SCAN+rVV10's value. RPBE, without dispersion, has the same sign as r²SCAN+rVV10."}, {"quantity": "energy of the whole removal from the bulk crystal", "definition": "[one Mg atom's share of the bulk crystal] + 2 CH₄ → Mg(CH₃)₂ + 2 HCl", "eV": {"r²SCAN+rVV10": 7.4, "HSE06-D3(BJ)": 7.32, "rev-vdW-DF2": 6.81, "RPBE": 5.92, "ωB97M-V": 7.24}, "agreement": "The 4 methods with dispersion agree on the sign, and span 0.59 eV, or 8% of r²SCAN+rVV10's value. RPBE, without dispersion, has the same sign as r²SCAN+rVV10."}], "states": {"about": "All of these are r²SCAN+rVV10's, unless a key names another method. An atom's number is its place in the cell, and a bonded neighbour is any atom within about 1.3 times the sum of the covalent radii. A slab's gap and edges are those of the whole thin slab at its k-points, surface states and underside included, so they aren't the material's own. Where a molecule has no bound empty level, its LUMO is a state of its box. The dipole is the whole cell's, and is positive where its positive end is on top. Numbers differ from state to state. Positions are those of the reacting atom, its ligands and their bonded neighbours, or of the atoms around a vacancy, with the vacuum along +z.", "each": [{"state": "the starting surface", "formula": "Mg₂₄Cl₄₈", "bonded_neighbours_Å": {"Mg24": "Cl66 2.39, Cl61 2.39, Cl48 2.44, Cl58 2.56, Cl59 2.56"}, "bonds_that_tie_it_to_the_surface_Å": {"Mg24": [2.39, 2.39, 2.44, 2.56, 2.56]}, "bader_charges_e": {"Mg24": 1.74}, "gap_eV": {"r²SCAN+rVV10": 6.11, "HSE06-D3(BJ)": 6.69}, "band_edges_from_the_vacuum_eV": {"r²SCAN+rVV10": {"highest_filled": -7.84, "lowest_empty": -1.73}, "HSE06-D3(BJ)": {"highest_filled": -8.43, "lowest_empty": -1.74}}, "dipole_e_Å": 0.01, "positions_Å": "Mg24 9.83 1.74 13.87; Cl48 9.98 1.96 11.45; Cl58 9.31 4.24 13.98; Cl59 12.34 2.24 13.98; Cl61 10.53 -0.49 14.39; Cl66 7.51 1.51 14.39"}, {"state": "the surface with 1 CH₃ on its Mg atom and 1 Cl fewer", "formula": "Mg₂₄CH₃Cl₄₇", "other_starts_relaxed_by_dft_lie_higher_by_eV": [0.15, 0.15, 0.15], "bonded_neighbours_Å": {"Mg24": "C72 2.23, Cl65 2.42, Cl48 2.44, Cl60 2.52, Cl58 2.72"}, "bonds_that_tie_it_to_the_surface_Å": {"Mg24": [2.42, 2.44, 2.52, 2.72]}, "ligands'_bonds_to_metal_atoms_Å": ["CH₃: C72–Mg15 2.24, C72–Mg24 2.23"], "rise_from_its_starting_place_Å": -0.01, "bader_charges_e": {"Mg24": 1.73, "C72": -0.8, "sum over the ligands": -0.81}, "gap_eV": {"r²SCAN+rVV10": 5.15, "HSE06-D3(BJ)": 5.73}, "dipole_e_Å": 0.09}, {"state": "the surface with 2 CH₃ on its Mg atom and 2 Cl fewer", "formula": "Mg₂₄C₂H₆Cl₄₆", "other_starts_relaxed_by_dft_lie_higher_by_eV": [0.0, 0.0, 0.08], "bonded_neighbours_Å": {"Mg24": "C71 2.22, C75 2.42, Cl48 2.41, Cl64 2.45, Cl58 2.78"}, "bonds_that_tie_it_to_the_surface_Å": {"Mg24": [2.41, 2.45, 2.78]}, "ligands'_bonds_to_metal_atoms_Å": ["CH₃: C71–Mg15 2.22, C71–Mg24 2.22", "CH₃: C75–Mg15 2.43, C75–Mg20 2.36, C75–Mg24 2.42"], "rise_from_its_starting_place_Å": -0.1, "bader_charges_e": {"Mg24": 1.72, "C71": -0.81, "C75": -0.78, "sum over the ligands": -1.67}, "gap_eV": {"r²SCAN+rVV10": 5.03, "HSE06-D3(BJ)": 5.59}, "band_edges_from_the_vacuum_eV": {"r²SCAN+rVV10": {"highest_filled": -6.61, "lowest_empty": -1.58}, "HSE06-D3(BJ)": {"highest_filled": -7.17, "lowest_empty": -1.58}}, "dipole_e_Å": 0.17, "positions_Å": "Mg15 12.64 -0.10 13.78; Mg20 12.43 2.39 11.61; Mg24 10.08 1.59 13.77; Cl48 9.98 1.96 11.39; Cl58 9.39 4.28 13.94; Cl64 7.72 1.53 14.43; C71 10.52 -0.51 14.32; H72 10.41 -0.61 15.41; H73 9.49 -0.56 13.94; H74 10.89 -1.49 13.99; C75 12.38 2.31 13.96; H76 13.10 1.85 14.66; H77 12.97 3.20 13.68; H78 11.68 2.79 14.67"}, {"state": "CH₄", "formula": "CH₄", "bonded_neighbours_Å": {"H1": "C2 1.09"}, "bader_charges_e": {"H1": -0.01, "C2": 0.02}}, {"state": "HCl", "formula": "HCl", "bonded_neighbours_Å": {"H1": "Cl2 1.28"}, "bader_charges_e": {"H1": 0.29, "Cl2": -0.29}}, {"state": "the surface without its Mg atom and 2 Cl", "formula": "Mg₂₃Cl₄₆", "bonded_neighbours_Å": {"Cl46": "Mg20 2.39, Mg17 2.39", "Cl63": "Mg23 2.30, Mg17 2.50", "Cl57": "Mg15 2.29, Mg20 2.50", "Mg17": "Cl46 2.39, Cl63 2.50, Cl49 2.51, Cl56 2.58, Cl44 2.59, Cl32 2.61", "Mg23": "Cl63 2.30, Cl62 2.34, Cl56 2.39, Cl54 2.40", "Mg15": "Cl57 2.29, Cl59 2.34, Cl47 2.39, Cl58 2.40", "Cl56": "Mg23 2.39, Mg14 2.50, Mg17 2.58", "Mg14": "Cl44 2.46, Cl31 2.47, Cl40 2.47, Cl56 2.50, Cl41 2.53, Cl54 2.54"}, "gap_eV": {"r²SCAN+rVV10": 5.61, "HSE06-D3(BJ)": 6.21}, "dipole_e_Å": 0.23, "positions_Å": "Mg14 6.40 6.47 11.41; Mg15 13.34 -0.01 13.90; Mg17 9.42 4.27 11.63; Mg23 6.79 4.21 13.86; Cl46 9.98 1.95 11.47; Cl56 6.86 4.01 11.48; Cl57 12.39 2.07 14.11; Cl63 9.07 4.16 14.10"}, {"state": "Mg(CH₃)₂", "formula": "MgC₂H₆", "bonded_neighbours_Å": {"Mg1": "C2 2.08, C6 2.08"}, "bader_charges_e": {"Mg1": 1.57, "C2": -0.69, "C6": -0.69}, "homo_lumo_gap_eV": {"r²SCAN+rVV10": 4.71, "HSE06-D3(BJ)": 5.1}, "positions_Å": "Mg1 9.11 8.09 8.20; C2 7.41 7.04 7.58; H3 7.35 6.05 8.03; H4 6.49 7.56 7.84; H5 7.39 6.89 6.49; C6 10.80 9.13 8.82; H7 11.34 9.58 7.98; H8 10.56 9.94 9.51; H9 11.52 8.48 9.34"}, {"state": "MgCl₂", "formula": "MgCl₂", "bonded_neighbours_Å": {"Mg1": "Cl3 2.17, Cl2 2.17"}, "bader_charges_e": {"Mg1": 1.7, "Cl3": -0.85}}]}, "run_times": ["r²SCAN+rVV10 relaxation in our DFT code, with the learned potential PET-MAD choosing the steps, 11 runs (69 to 78 atoms): 32 to 93 s each on 16 vCPUs (AMD EPYC, Intel Xeon).", "r²SCAN+rVV10 single point in our DFT code, with a search for lower electronic states, 11 runs (69 to 78 atoms): 41 to 99 s each on 16 vCPUs (AMD EPYC, Intel Xeon).", "search for low forms with the learned potential PET-MAD and D3(BJ), 7 runs (69 to 78 atoms): 503 to 1,563 s each on 16 vCPUs (AMD EPYC, Intel Xeon).", "search for low forms with the learned potential PET-MAD and D3(BJ) (72 atoms): 711 s on 32 vCPUs (AMD EPYC).", "rev-vdW-DF2 single point in our DFT code, with a search for lower electronic states, 5 runs (69 to 78 atoms): 30 to 42 s each on 16 vCPUs (AMD EPYC).", "RPBE single point in our DFT code, with a search for lower electronic states, 5 runs (69 to 78 atoms): 20 to 93 s each on 16 vCPUs (AMD EPYC, Intel Xeon).", "HSE06-D3(BJ) single point in our DFT code, with a search for lower electronic states, 3 runs (69 to 72 atoms): 12 to 16 s each on one H200.", "ωB97M-V single point in our DFT code, with a search for lower electronic states, 4 runs (69 to 75 atoms): 26 to 30 s each on one H200.", "HSE06-D3(BJ) single point in our DFT code, with a search for lower electronic states (75 atoms): 15 s on one H100.", "HSE06-D3(BJ) single point in our DFT code, with a search for lower electronic states (78 atoms): 585 s on 16 vCPUs (Intel Xeon).", "ωB97M-V single point in our DFT code, with a search for lower electronic states (78 atoms): 527 s on 16 vCPUs (AMD EPYC).", "search for a molecule's low forms with the learned potential OrbMol-v2, 4 runs (2 to 9 atoms): 8 to 12 s each on 8 vCPUs (AMD EPYC).", "r²SCAN+rVV10 relaxation of a molecule in our DFT code, with the learned potential OrbMol-v2 choosing the steps, 4 runs (2 to 9 atoms): 12 to 20 s each on 16 vCPUs (AMD EPYC).", "r²SCAN+rVV10 single point of a molecule in our DFT code, with a search for lower electronic states, 4 runs (2 to 9 atoms): 34 to 62 s each on 8 vCPUs (AMD EPYC).", "rev-vdW-DF2 single point of a molecule in our DFT code, with a search for lower electronic states, 4 runs (2 to 9 atoms): 21 to 58 s each on 8 vCPUs (AMD EPYC).", "RPBE single point of a molecule in our DFT code, with a search for lower electronic states, 4 runs (2 to 9 atoms): 9 to 25 s each on 8 vCPUs (AMD EPYC).", "HSE06-D3(BJ) single point of a molecule in our DFT code, with a search for lower electronic states, 4 runs (2 to 9 atoms): 17 to 60 s each on 8 vCPUs (AMD EPYC).", "ωB97M-V single point of a molecule in our DFT code, with a search for lower electronic states, 3 runs (2 to 5 atoms): 52 to 72 s each on 8 vCPUs (AMD EPYC).", "a run of our DFT code that needed more memory (9 atoms): 91 s on 8 vCPUs (AMD EPYC).", "ωB97M-V single point of a molecule in our DFT code, with a search for lower electronic states (9 atoms): 20 s on one H200.", "r²SCAN+rVV10 single point of the bulk crystal in our DFT code, with a search for lower electronic states (3 atoms): 4 s on 16 vCPUs (AMD EPYC).", "rev-vdW-DF2 single point of the bulk crystal in our DFT code, with a search for lower electronic states (3 atoms): 4 s on 16 vCPUs (AMD EPYC).", "RPBE single point of the bulk crystal in our DFT code, with a search for lower electronic states (3 atoms): 4 s on 16 vCPUs (AMD EPYC).", "HSE06-D3(BJ) single point of the bulk crystal in our DFT code, with a search for lower electronic states (3 atoms): 69 s on 16 vCPUs (AMD EPYC).", "ωB97M-V single point of the bulk crystal in our DFT code, with a search for lower electronic states (3 atoms): 16 s on one H200."]}